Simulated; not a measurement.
{"formula": "Ca2Ga2Se2S3", "space_group": "P-3m1", "property": "refractive index and optical absorption", "method": {"name": "r²SCAN+rVV10 by independent particles, moved to HSE06's gap, without excitons, local fields, phonons or spin–orbit coupling", "program": "dft", "known_error": "In our tests on 54 crystals with direct gaps over 1.2 eV, it missed the refractive index measured below the gap by 3% on average, while Abbe numbers were about a quarter too high, and absorption near the edge was often only half the measured."}, "notes": ["Local fields would lower the index and the absorption most for light polarised perpendicular to its layers. In our tests on four layered semiconductors, that index less the one within the layers was 0.2 to 0.6 too high, so a large birefringence may be half the real one, and a small one many times too small or of the wrong sign.", "The onsets share the error of HSE06's gap. In our tests on 150 semiconductors to which it gave 1 to 4 eV, HSE06 missed the measured gap by 0.3 eV on average, and was up to about 1 eV too narrow in ionic ones.", "The remaining notes are on the crystal's structure and ground state.", "The gap in r²SCAN+rVV10 is typically 20 to 30% too narrow, by our tests."], "caution": "Some of these results are doubtful; see the notes after them.", "structure": {"cell": {"a": 3.933, "c": 16.138}, "sites": [["Ca", "2d", "1/3", "2/3", 0.1033], ["Ga", "2d", "1/3", "2/3", 0.6662], ["Se", "2d", "1/3", "2/3", 0.3991], ["S", "1a", 0, 0, 0], ["S", "2d", "1/3", "2/3", 0.8012]], "relaxed_in": "r²SCAN+rVV10", "starting_structure": "a calculated one, made by putting other elements into a structure from the Materials Project or the Crystallography Open Database and relaxing it with the learned potential PET-OMat"}, "values": {"refractive_index_at_long_wavelengths": 2.34, "electronic_permittivity": 5.49, "refractive_index_at_589_nm": 2.48, "refractive_index_at_589_nm_by_polarisation": {"across c": 2.49, "along c": 2.46}, "birefringence_at_long_wavelengths": 0.025, "birefringence_at_589_nm": 0.032, "abbe_number": null, "onset_of_direct_absorption_at_1_per_μm_eV": 2.47, "onset_above_band_gap_eV": 0.59, "onset_of_direct_absorption_at_10_per_μm_eV": 3.73, "direct_absorption_at_589_nm_per_μm": 0.4, "efficiency_of_an_ideal_solar_cell_0.5_μm_thick_by_direct_absorption_percent": 13.2}, "ground_state": {"method": "r²SCAN+rVV10", "program": "dft", "energy_above_hull_meV_per_atom": 35, "magnetic_order": "none"}, "notes_on_the_results": {"notes": ["Every transition is moved up by 0.57 eV, which makes the least direct gap 1.87 eV, as in HSE06. That is also its band gap.", "The transition across r²SCAN+rVV10's least direct gap, at Γ, is weak: its Kane energy 2|p|²/m is 0.73 eV, as a mean over polarisations (1.1 across c and 0.00 along c). That is summed over the 2 transitions within about 0.03 eV of the lowest. The first transition at that point whose mean Kane energy is 1 eV or more lies 0.59 eV higher.", "Direct absorption that is under 1 per μm, but can still matter in a thick piece, begins at the least direct gap of 1.87 eV.", "The polarisations' onsets lie close together: their spread, from where one reaches 1 per μm to where all do, is 0.07 eV.", "Up to 9 eV, the mean ε₂, smoothed, has peaks of 11 at 5.4 eV, 8.4 at 6.6 eV and 8.8 at 7.3 eV.", "Light of 589 nm lies above the direct gap, so the index there is the real part of a complex one, which we haven't tested and which can change fast with the wavelength. The mean index rises by 0.1021 from 656 to 486 nm, for an Abbe number of 14.5, which doesn't count, since the crystal absorbs at or near those wavelengths.", "Sunlight (AM1.5G) offers 17.6 mA/cm² above the band gap of 1.87 eV, of which a film 500 nm thick on a mirror, with no reflection at its front, absorbs 9.2. With only the radiative loss of a perfect absorber with that gap, a film's efficiency would be 13.2%."]}, "run_times": {"this_property": ["HSE06 single point (9 atoms, 98 k-points): 10 s on 16 vCPUs (AMD EPYC).", "r²SCAN+rVV10 single point with independent-particle optics, 2 runs (9 atoms, 98 k-points): 17 s (1 k-point for the optics, 24 empty bands) and 3.8 min (51 empty bands) on 4 vCPUs (AMD EPYC).", "Together these used 19 vCPU-minutes."]}}